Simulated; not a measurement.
{"material": "GaN with Nd on 8.33% of the cation sites, stress-free", "wanted": "its permittivity, stiffness and piezoelectric constants", "series": ["GaN with 4 X on cation sites, in a cell of 48 formula units, stress-free: the element X changes", "GaN with n Nd on cation sites, in a cell of 48 formula units, stress-free: the number n changes"], "method": "Plane-wave PAW DFT in our DFT code, at 0 K, in a neutral periodic cell of 48 formula units, Ga44Nd4N48, with a smooth cutoff centred at 570 eV (510 in HSE06). Structures were searched with the learned potential PET-MAD, and relaxed on the forces of r²SCAN+rVV10. The cations are in one fixed quasi-random arrangement. The cell's a and c are relaxed, and it keeps its hexagonal shape. The 4f shell of Nd is held in the core. Values in r²SCAN, PBEsol, LDA and HSE06 are each relaxed again in that functional, on its own lattice. Gaps are between the last filled and the first empty level on four k-points that include Γ, after a search for lower electronic states. Optical permittivities and Born charges are by perturbation theory, on k-points that our DFT code refines. The ions' harmonic response, the stiffness and the Berry phases are by finite differences on a shifted 2×2×2 k-mesh, and in HSE06 on those four points.", "definitions": "Permittivities are relative and at fixed strain, stiffnesses are at fixed field, and piezoelectric constants are the proper ones. All are those of one domain, with no part from moving walls, hopping defects or a change of phase. Axis 3 is c, from a cation to the anion that it bonds along c, and the tensors are averaged about it. d33f = e33/C33 and e31f = e31 − e33·C13/C33 are a clamped film's, kt² = e33²/(e33² + ε₀·ε33·C33), and the sound speed is the longitudinal one at open circuit. The effective polar frequency is that at which one vibration with all the Born charges' strength would give the ions' part of the permittivity. The shifts are means along axis 3, for a field or a strain along it, and linearity is tested only there. Coordinations are Hoppe's effective ones.", "known_errors": ["Mean errors of r²SCAN+rVV10 against measurements at room temperature, with marks that were set beforehand: undoped wurtzites' stiffness, 5% on 15 values (mark 10%); undoped wurtzites' piezoelectric constants, 17% on 6 values (mark 20%); undoped wurtzites' static permittivity, 8% on 5 values (mark 15%); d33 in wurtzite alloys other than AlScN, 57% on 4 values (mark 30%), which misses; their gain in d33, 37% on 6 changes with doping (mark 50%); wurtzites' optical permittivity, 12% on 11 values (mark 10%) and 37% on 5 changes with doping (mark 50%), which misses.", "For GaN alone, the sizes were off by these amounts: static permittivity +0 to +1% (2 values); stiffness −2 to +5% (5 values); optical permittivity +1% (1 value).", "Most alloys' measured values are films' or resonators', and laboratories differ by up to about half, so that error may not all be the method's. Strained films, GaN's piezoelectric constants and hosts other than AlN, GaN and ZnO weren't checked against measurements.", "Against denser k-meshes, in three alloys, the semilocal permittivities, stiffnesses and e33 moved by 0.2% at most, and the shears' e by under 2%.", "In 8 polar cells VASP, along our DFT code's patterns of shifts, differed on average by 12.6% in the ions' part of ε33, 1.2% in e33 and 0.3% in C33.", "In 12 nitride alloys, the standard deviation between two or three quasi-random arrangements was 0 to 8% in e33, 1 to 12% in d33f and 0 to 5% in ε33."], "phases": {"wurtzite": {"static_permittivity_33": {"r²SCAN+rVV10": 11.91, "r²SCAN": 12.02, "PBEsol": 12.64, "LDA": 12.13, "HSE06": 11.59}, "static_permittivity_11": {"r²SCAN+rVV10": 10.58, "r²SCAN": 10.65, "PBEsol": 11.15, "LDA": 10.76, "HSE06": 10.18}, "optical_permittivity_33": {"r²SCAN+rVV10": 5.89, "r²SCAN": 5.87, "PBEsol": 6.43, "LDA": 6.23, "HSE06": 5.5}, "optical_permittivity_11": {"r²SCAN+rVV10": 5.76, "r²SCAN": 5.75, "PBEsol": 6.27, "LDA": 6.09, "HSE06": 5.38}, "e33_C_per_m2": {"r²SCAN+rVV10": 0.96, "r²SCAN": 0.9, "PBEsol": 0.97, "LDA": 1.04, "HSE06": 0.96}, "e31_C_per_m2": {"r²SCAN+rVV10": -0.48, "r²SCAN": -0.44, "PBEsol": -0.48, "LDA": -0.52, "HSE06": -0.46}, "e15_C_per_m2": {"r²SCAN+rVV10": -0.34, "r²SCAN": -0.3, "PBEsol": -0.31, "LDA": -0.35, "HSE06": -0.31}, "d33_pm_per_V": {"r²SCAN+rVV10": 4.2, "r²SCAN": 3.9, "PBEsol": 4.5, "LDA": 4.5, "HSE06": 4.1}, "d31_pm_per_V": {"r²SCAN+rVV10": -2.1, "r²SCAN": -1.9, "PBEsol": -2.2, "LDA": -2.3, "HSE06": -2.0}, "d15_pm_per_V": {"r²SCAN+rVV10": -4.1, "r²SCAN": -3.7, "PBEsol": -4.0, "LDA": -4.2, "HSE06": -3.6}, "d33f_pm_per_V": {"r²SCAN+rVV10": 2.85, "r²SCAN": 2.69, "PBEsol": 3.07, "LDA": 3.06, "HSE06": 2.87}, "e31f_C_per_m2": {"r²SCAN+rVV10": -0.78, "r²SCAN": -0.72, "PBEsol": -0.79, "LDA": -0.85, "HSE06": -0.76}, "thickness_coupling_kt2_percent": {"r²SCAN+rVV10": 2.5, "r²SCAN": 2.2, "PBEsol": 2.6, "LDA": 2.9, "HSE06": 2.6}, "C33_GPa": {"r²SCAN+rVV10": 338, "r²SCAN": 333, "PBEsol": 316, "LDA": 339, "HSE06": 335}, "C11_GPa": {"r²SCAN+rVV10": 312, "r²SCAN": 310, "PBEsol": 296, "LDA": 314, "HSE06": 316}, "C12_GPa": {"r²SCAN+rVV10": 133, "r²SCAN": 129, "PBEsol": 125, "LDA": 136, "HSE06": 130}, "C13_GPa": {"r²SCAN+rVV10": 106, "r²SCAN": 103, "PBEsol": 102, "LDA": 110, "HSE06": 105}, "C44_GPa": {"r²SCAN+rVV10": 82, "r²SCAN": 83, "PBEsol": 78, "LDA": 82, "HSE06": 86}, "sound_speed_along_c_km_per_s": {"r²SCAN+rVV10": 7.44, "r²SCAN": 7.4, "PBEsol": 7.21, "LDA": 7.38, "HSE06": 7.43}, "gap_eV": {"r²SCAN+rVV10": 2.1, "r²SCAN": 2.1, "PBEsol": 1.64, "LDA": 1.85, "HSE06": 2.98}, "lattice_constants_A": {"r²SCAN+rVV10": [3.242, 5.236], "r²SCAN": [3.25, 5.248], "PBEsol": [3.247, 5.241], "LDA": [3.217, 5.196], "HSE06": [3.251, 5.238]}, "what_explains_them_in_r²SCAN+rVV10": {"c_over_a": 1.615, "mean_u": 0.3789, "least_and_most_buckling_of_a_column_A": [0.46, 0.7], "volume_per_cation_site_A3": 23.83, "density_g_per_cm3": 6.266, "by_element": {"Ga": {"coordination": 4.0, "bond_A": 1.954, "bader_charge_e": 1.65, "born_charge_11_33_e": [2.67, 2.79], "shift_against_N_pm_per_MV_per_cm": 0.25, "shift_against_N_pm_per_percent_of_strain": 0.75}, "Nd": {"coordination": 4.0, "bond_A": 2.282, "bader_charge_e": 1.89, "born_charge_11_33_e": [3.45, 3.68], "shift_against_N_pm_per_MV_per_cm": 0.46, "shift_against_N_pm_per_percent_of_strain": 2.99}, "N": {"coordination": 3.8, "bond_A": 1.961, "bader_charge_e": -1.67, "born_charge_11_33_e": [-2.73, -2.86]}}, "largest_shear_stress_that_the_held_shape_leaves_GPa": 0.5, "effective_polar_frequency_11_33_per_cm": [522, 489], "ions'_part_of_the_permittivity_33": {"linear": 6.03, "between fields of ±1 MV/cm": 6.03}, "with_the_ions_clamped": {"e33_C_per_m2": -0.91, "C33_GPa": 419}, "ions'_part_of_e33_C_per_m2": {"linear": 1.87, "between strains of ±0.5%": 1.87}}}}, "changes": {"from": "GaN, stress-free", "the wurtzite phase's static permittivity along c": {"r²SCAN+rVV10": 1.37, "r²SCAN": 1.39, "PBEsol": 1.45, "LDA": 1.43, "HSE06": 1.31, "methods_agree_on_the_sign": "yes"}, "the wurtzite phase's e33, in C/m²": {"r²SCAN+rVV10": 0.17, "r²SCAN": 0.17, "PBEsol": 0.22, "LDA": 0.23, "HSE06": 0.19, "methods_agree_on_the_sign": "yes"}, "the wurtzite phase's d33 with its plane clamped, in pm/V": {"r²SCAN+rVV10": 0.89, "r²SCAN": 0.87, "PBEsol": 1.11, "LDA": 1.08, "HSE06": 0.95, "methods_agree_on_the_sign": "yes"}, "the wurtzite phase's thickness coupling kt², in %": {"r²SCAN+rVV10": 0.9, "r²SCAN": 0.8, "PBEsol": 1.1, "LDA": 1.2, "HSE06": 1.0, "methods_agree_on_the_sign": "yes"}, "the wurtzite phase's C33, in GPa": {"r²SCAN+rVV10": -66, "r²SCAN": -66, "PBEsol": -66, "LDA": -70, "HSE06": -66, "methods_agree_on_the_sign": "yes"}}, "r²SCAN+rVV10_structure_of_the_wurtzite_phase": {"cell_A": [[9.727, 0.0, 0.0], [0.0, 11.232, 0.0], [0.0, 0.0, 10.471]], "fractional_positions": {"Ga": "0.9985 0.0028 0.0002; 0.1643 0.2508 0.9983; 0.0019 0.1673 0.2506; 0.1561 0.4149 0.2455; 0.9930 0.9995 0.5003; 0.1584 0.2522 0.4999; 0.9994 0.1672 0.7491; 0.1618 0.4186 0.7553; 0.9974 0.5010 0.0000; 0.1635 0.7496 0.0006; 0.0030 0.6678 0.2502; 0.1584 0.9159 0.2447; 0.9918 0.4979 0.5012; 0.1568 0.7549 0.5001; 0.0010 0.6647 0.7497; 0.1606 0.9152 0.7581; 0.3317 0.0005 0.0024; 0.5005 0.2461 0.0072; 0.3284 0.1737 0.2460; 0.5085 0.4061 0.2480; 0.5084 0.2435 0.4929; 0.3295 0.1587 0.7547; 0.3300 0.5027 0.0120; 0.4948 0.7533 0.9932; 0.3275 0.6815 0.2475; 0.5016 0.9218 0.2427; 0.5071 0.7545 0.5085; 0.3260 0.6716 0.7536; 0.5012 0.9169 0.7568; 0.6692 0.0010 0.9989; 0.8339 0.2489 0.9996; 0.6715 0.1629 0.2494; 0.8373 0.4091 0.2512; 0.6768 0.9961 0.4985; 0.8337 0.2482 0.4993; 0.6688 0.1565 0.7473; 0.8402 0.4151 0.7516; 0.6697 0.4958 0.0030; 0.8399 0.7542 0.9958; 0.8404 0.9219 0.2493; 0.6801 0.4980 0.5055; 0.8363 0.7505 0.5074; 0.6729 0.6703 0.7521; 0.8369 0.9174 0.7508", "Nd": "0.3354 0.9997 0.4933; 0.5009 0.4073 0.7521; 0.3293 0.5041 0.4775; 0.6655 0.6715 0.2481", "N": "0.0007 0.0064 0.1858; 0.1632 0.2521 0.1837; 0.9979 0.1631 0.4393; 0.1342 0.4061 0.4278; 0.0004 0.0020 0.6891; 0.1675 0.2507 0.6905; 0.9996 0.1675 0.9364; 0.1654 0.4180 0.9444; 0.9952 0.5025 0.1864; 0.1619 0.7507 0.1857; 0.9973 0.6625 0.4398; 0.1384 0.9100 0.4280; 0.0003 0.4989 0.6893; 0.1617 0.7537 0.6891; 0.0007 0.6653 0.9362; 0.1635 0.9165 0.9454; 0.3289 0.0045 0.1956; 0.5021 0.2415 0.1914; 0.3300 0.1959 0.4281; 0.5305 0.4055 0.4378; 0.3284 0.9927 0.7126; 0.4982 0.2148 0.6755; 0.3326 0.1682 0.9425; 0.4956 0.4161 0.9687; 0.3330 0.5031 0.2062; 0.4758 0.7659 0.1734; 0.3336 0.7043 0.4324; 0.5311 0.9063 0.4258; 0.3127 0.5113 0.6959; 0.4991 0.7503 0.6971; 0.3295 0.6669 0.9411; 0.5014 0.9207 0.9420; 0.6713 0.9995 0.1851; 0.8366 0.2457 0.1877; 0.6735 0.1596 0.4360; 0.8348 0.4123 0.4382; 0.6698 0.9924 0.6878; 0.8314 0.2486 0.6882; 0.6665 0.1676 0.9367; 0.8345 0.4143 0.9383; 0.6727 0.4778 0.1848; 0.8585 0.7645 0.1790; 0.6694 0.6645 0.4659; 0.8359 0.9127 0.4378; 0.6904 0.5092 0.6898; 0.8389 0.7532 0.6942; 0.6677 0.6670 0.9456; 0.8345 0.9198 0.9367"}}, "run_times": ["one phase's search with PET-MAD, and its r²SCAN+rVV10 relaxations in our DFT code, 2 runs (96 atoms): 211 to 309 s each on 8 vCPUs (AMD EPYC, Intel Xeon).", "r²SCAN+rVV10 relaxations and responses to fields and strains, for 1 phase, in our DFT code (96 atoms): 7,118 s on 16 vCPUs (Intel Xeon Platinum 8488C).", "the phases relaxed again in r²SCAN, in our DFT code, with steps from PET-MAD (96 atoms): 121 s on 8 vCPUs (Intel Xeon).", "r²SCAN relaxations and responses to fields and strains, for 1 phase, in our DFT code (96 atoms): 5,975 s on 16 vCPUs (Intel Xeon).", "the phases relaxed again in PBEsol, in our DFT code, with steps from PET-MAD (96 atoms): 65 s on 8 vCPUs (Intel Xeon).", "PBEsol relaxations and responses to fields and strains, for 1 phase, in our DFT code (96 atoms): 2,273 s on 16 vCPUs (AMD EPYC).", "the phases relaxed again in LDA, in our DFT code, with steps from PET-MAD (96 atoms): 54 s on 8 vCPUs (AMD EPYC 9755).", "LDA relaxations and responses to fields and strains, for 1 phase, in our DFT code (96 atoms): 4,742 s on 16 vCPUs (Intel Xeon).", "HSE06 relaxations and responses to fields and strains, for 1 phase, in our DFT code (96 atoms): 15,656 s on 16 vCPUs (Intel Xeon 6975P-C)."]}